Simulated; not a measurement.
{"formula": "MnF4", "space_group": "I4_1/a", "property": "Raman spectrum", "method": {"name": "harmonic modes at Γ, from force constants by displacements in r²SCAN+U, and Raman tensors by perturbation theory in PBEsol, with Placzek's formula for a powder's areas at 532 nm and 300 K, off resonance", "program": "The DFT code, with our own scripts for the modes, their symmetries and their areas", "known_error": "In our tests on 11 magnets with a gap, ten of them with a U, half of 62 measured Raman lines were met within 1.2%, and nine in ten within 3.8%."}, "notes": ["Strongest means of largest area. Widths aren't calculated, and a narrow line may stand taller.", "At third order the DFT code takes a magnet only in a GGA without a U, whose gap is usually far too narrow, and the response may then be several times too large. So the lines' areas, the permittivity and any longitudinal frequency are unsettled, and nothing that rests on them counts as a value.", "Only a few kinds of bond are examined in naming a mode's motion, so it may also stretch others.", "Scattering by magnons is left out.", "The remaining notes are on the crystal's structure and ground state.", "In our tests on five chlorides and bromides, the gap in r²SCAN with a U was up to 1.5 eV too narrow. We have tested no fluoride, whose gap may be several eV too narrow.", "r²SCAN+U can choose the wrong magnetic order, or give one to a crystal that really has none."], "caution": "Some of these results are doubtful; see the notes after them.", "structure": {"origin_choice": 2, "cell": {"a": 12.611, "c": 6.061}, "sites": [["Mn", "16f", 0.1203, 0.12, 0.2634], ["F", "16f", 0.0254, 0.3822, 0.2194], ["F", "16f", 0.0296, 0.3612, 0.7993], ["F", "16f", 0.1128, 0.0206, 0.4535], ["F", "16f", 0.1308, 0.017, 0.0264]], "relaxed_in": "r²SCAN+U (U = 1.7 eV on Mn)", "starting_structure": "a calculated one from the Materials Project"}, "values": {"lines_allowed_by_symmetry": 45, "strongest_line_cm-1": null, "strongest_line_percent_of_area": null, "strongest_line_efficiency_1e-9_per_cm_per_sr": null, "total_efficiency_1e-9_per_cm_per_sr": null, "lines": [{"frequency_cm-1": 65, "symmetry": "Bg", "area_percent_of_strongest": null, "kinetic_energy_and_motion": "F 100%"}, {"frequency_cm-1": 78, "symmetry": "Bg", "area_percent_of_strongest": null, "kinetic_energy_and_motion": "F 72%, Mn 28%"}, {"frequency_cm-1": 83, "symmetry": "Ag", "area_percent_of_strongest": null, "kinetic_energy_and_motion": "F 68%, Mn 32%"}, {"frequency_cm-1": 92, "symmetry": "Eg", "area_percent_of_strongest": null, "kinetic_energy_and_motion": "F 73%, Mn 27%"}, {"frequency_cm-1": 110, "symmetry": "Ag", "area_percent_of_strongest": null, "kinetic_energy_and_motion": "F 66%, Mn 34%"}, {"frequency_cm-1": 119, "symmetry": "Bg", "area_percent_of_strongest": null, "kinetic_energy_and_motion": "F 58%, Mn 42%"}, {"frequency_cm-1": 119, "symmetry": "Eg", "area_percent_of_strongest": null, "kinetic_energy_and_motion": "F 74%, Mn 26%"}, {"frequency_cm-1": 143, "symmetry": "Eg", "area_percent_of_strongest": null, "kinetic_energy_and_motion": "F 87%"}, {"frequency_cm-1": 152, "symmetry": "Bg", "area_percent_of_strongest": null, "kinetic_energy_and_motion": "F 81%, Mn 19%"}, {"frequency_cm-1": 167, "symmetry": "Eg", "area_percent_of_strongest": null, "kinetic_energy_and_motion": "F 81%, Mn 19%"}, {"frequency_cm-1": 169, "symmetry": "Ag", "area_percent_of_strongest": null, "kinetic_energy_and_motion": "F 74%, Mn 26%"}, {"frequency_cm-1": 188, "symmetry": "Ag", "area_percent_of_strongest": null, "kinetic_energy_and_motion": "F 90%"}, {"frequency_cm-1": 203, "symmetry": "Ag", "area_percent_of_strongest": null, "kinetic_energy_and_motion": "F 97%"}, {"frequency_cm-1": 206, "symmetry": "Bg", "area_percent_of_strongest": null, "kinetic_energy_and_motion": "F 79%, Mn 21%"}, {"frequency_cm-1": 210, "symmetry": "Eg", "area_percent_of_strongest": null, "kinetic_energy_and_motion": "F 88%"}, {"frequency_cm-1": 228, "symmetry": "Ag", "area_percent_of_strongest": null, "kinetic_energy_and_motion": "F 74%, Mn 26%"}, {"frequency_cm-1": 240, "symmetry": "Bg", "area_percent_of_strongest": null, "kinetic_energy_and_motion": "F 85%, Mn 15%"}, {"frequency_cm-1": 244, "symmetry": "Eg", "area_percent_of_strongest": null, "kinetic_energy_and_motion": "F 84%, Mn 16%"}, {"frequency_cm-1": 251, "symmetry": "Bg", "area_percent_of_strongest": null, "kinetic_energy_and_motion": "F 96%"}, {"frequency_cm-1": 276, "symmetry": "Eg", "area_percent_of_strongest": null, "kinetic_energy_and_motion": "F 76%, Mn 24%"}, {"frequency_cm-1": 280, "symmetry": "Ag", "area_percent_of_strongest": null, "kinetic_energy_and_motion": "F 90%"}, {"frequency_cm-1": 299, "symmetry": "Eg", "area_percent_of_strongest": null, "kinetic_energy_and_motion": "F 79%, Mn 21%"}, {"frequency_cm-1": 311, "symmetry": "Bg", "area_percent_of_strongest": null, "kinetic_energy_and_motion": "F 84%, Mn 16%"}, {"frequency_cm-1": 315, "symmetry": "Ag", "area_percent_of_strongest": null, "kinetic_energy_and_motion": "F 100%"}, {"frequency_cm-1": 329, "symmetry": "Eg", "area_percent_of_strongest": null, "kinetic_energy_and_motion": "F 86%"}, {"frequency_cm-1": 341, "symmetry": "Ag", "area_percent_of_strongest": null, "kinetic_energy_and_motion": "F 90%"}, {"frequency_cm-1": 349, "symmetry": "Bg", "area_percent_of_strongest": null, "kinetic_energy_and_motion": "F 84%, Mn 16%"}, {"frequency_cm-1": 353, "symmetry": "Eg", "area_percent_of_strongest": null, "kinetic_energy_and_motion": "F 93%"}, {"frequency_cm-1": 369, "symmetry": "Bg", "area_percent_of_strongest": null, "kinetic_energy_and_motion": "F 89%"}, {"frequency_cm-1": 385, "symmetry": "Ag", "area_percent_of_strongest": null, "kinetic_energy_and_motion": "F 71%, Mn 29%"}, {"frequency_cm-1": 394, "symmetry": "Bg", "area_percent_of_strongest": null, "kinetic_energy_and_motion": "F 79%, Mn 21%; stretches Mn–F"}, {"frequency_cm-1": 400, "symmetry": "Ag", "area_percent_of_strongest": null, "kinetic_energy_and_motion": "F 78%, Mn 22%; stretches Mn–F"}, {"frequency_cm-1": 413, "symmetry": "Eg", "area_percent_of_strongest": null, "kinetic_energy_and_motion": "F 75%, Mn 25%; stretches Mn–F"}, {"frequency_cm-1": 493, "symmetry": "Ag", "area_percent_of_strongest": null, "kinetic_energy_and_motion": "F 86%; stretches Mn–F"}, {"frequency_cm-1": 496, "symmetry": "Bg", "area_percent_of_strongest": null, "kinetic_energy_and_motion": "F 58%, Mn 42%; stretches Mn–F"}, {"frequency_cm-1": 498, "symmetry": "Ag", "area_percent_of_strongest": null, "kinetic_energy_and_motion": "F 74%, Mn 26%; stretches Mn–F"}, {"frequency_cm-1": 502, "symmetry": "Eg", "area_percent_of_strongest": null, "kinetic_energy_and_motion": "F 81%, Mn 19%; stretches Mn–F"}, {"frequency_cm-1": 589, "symmetry": "Eg", "area_percent_of_strongest": null, "kinetic_energy_and_motion": "F 80%, Mn 20%; stretches Mn–F"}, {"frequency_cm-1": 602, "symmetry": "Bg", "area_percent_of_strongest": null, "kinetic_energy_and_motion": "F 92%; stretches Mn–F"}, {"frequency_cm-1": 733, "symmetry": "Bg", "area_percent_of_strongest": null, "kinetic_energy_and_motion": "F 77%, Mn 23%; stretches Mn–F"}, {"frequency_cm-1": 745, "symmetry": "Eg", "area_percent_of_strongest": null, "kinetic_energy_and_motion": "F 75%, Mn 25%; stretches Mn–F"}, {"frequency_cm-1": 755, "symmetry": "Ag", "area_percent_of_strongest": null, "kinetic_energy_and_motion": "F 68%, Mn 32%; stretches Mn–F"}, {"frequency_cm-1": 755, "symmetry": "Bg", "area_percent_of_strongest": null, "kinetic_energy_and_motion": "F 67%, Mn 33%; stretches Mn–F"}, {"frequency_cm-1": 757, "symmetry": "Ag", "area_percent_of_strongest": null, "kinetic_energy_and_motion": "F 73%, Mn 27%; stretches Mn–F"}, {"frequency_cm-1": 763, "symmetry": "Eg", "area_percent_of_strongest": null, "kinetic_energy_and_motion": "F 67%, Mn 33%; stretches Mn–F"}], "optical_modes_by_where_symmetry_allows_them": {"Raman": "15Ag + 15Bg + 15Eg", "infrared": "14Au + 14Eu", "neither Raman nor infrared": "15Bu"}, "mean_electronic_permittivity_in_PBEsol": null}, "ground_state": {"method": "r²SCAN+U", "program": "dft", "energy_above_hull_meV_per_atom": 0, "magnetic_order": "antiferromagnetic", "kind_of_order_is_decided_in_this_method": false}, "notes_on_the_results": {"notes": ["By the unsettled areas, the line of largest area, at 757 cm⁻¹ and of symmetry Ag, has an efficiency of 324 × 10⁻⁹ per cm and steradian, and 14% of the area of all the lines. Together, they have 2294 × 10⁻⁹ per cm and steradian.", "The line at 602 cm⁻¹ is 98% as strong as the strongest, so a small error could make them change places.", "In the vibration at 757 cm⁻¹, with the largest move of an atom taken as 0.1 Å, the first-order changes of length include −0.04 to +0.14 Å for Mn–F (1.70 to 1.94 Å long, and changing most at 1.71).", "For the three strongest lines by the unsettled areas, the sites with at least 15% of the kinetic energy are: F3 (51%), Mn (27%) and F2 (23%) in the Ag line at 757 cm⁻¹; F4 (46%) and F1 (45%) in the Bg line at 602 cm⁻¹; F4 (71%) and Mn (26%) in the Ag line at 498 cm⁻¹. An element's sites are numbered in the structure's order.", "With a least direct gap of only 1.54 eV in PBEsol, the Raman strengths are rough, and in our test a gap of 1.2 eV gave ZnO the wrong strongest line. They grow fast as a gap narrows, so any error in the gap shows in them, and a laser of 2.33 eV that is near the real gap, or above it, gives other strengths, by resonance.", "A separate calculation of its harmonic spectrum, by frozen waves, found no imaginary mode at its own wavevectors.", "The remaining notes are on the crystal's structure and ground state.", "The magnetic order is undecided, since the lowest states are too close to rank with confidence.", "The gap depends on the order: in r²SCAN+U and on the same k-points, another state, with a net moment of 3.0 μB per formula unit, has a gap that is 0.26 eV narrower."]}, "run_times": {"this_property": ["r²SCAN+U finite-difference Γ-point phonons with their ground state (40 atoms, 45 k-points, spin-polarised): 91 min on 16 vCPUs (AMD EPYC).", "PBEsol single point, 2 runs (40 atoms, 24 k-points, spin-polarised): 53 to 54 s each on 4 vCPUs (Intel Xeon).", "PBEsol single point (40 atoms, 81 k-points, spin-polarised): 21 s on 16 vCPUs (AMD EPYC).", "PBEsol DFPT Raman tensors and χ⁽²⁾ with their ground state (40 atoms, 24 k-points, 24-point k-mesh for the field's response in a reduced basis, spin-polarised): 43 min on 32 vCPUs (Intel Xeon).", "PBEsol single point with band energies, 2 runs (40 atoms, 81 k-points, spin-polarised): 24 s (bands at 6 k-points) and 31 s (bands at 38 k-points) on 16 vCPUs (AMD EPYC).", "Together these used 48 vCPU-hours."]}}